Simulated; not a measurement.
{"formula": "CsPa2Br8", "space_group": "P-1", "property": "relaxed structure and formation energy", "method": {"name": "r²SCAN+rVV10", "program": "dft", "known_error": "On compounds of Pa to Cm in our tests, with or without rVV10, it missed over 50 measured formation enthalpies by 0.07 to 0.08 eV per atom and 147 volumes by 2.2% on average. Its competing phases and elements may have used any of our builds. Put on one zero, their energies agreed within 0.13 meV per atom in nine of ten, but about one magnetic run in fifty ended in another state."}, "notes": ["The values with spin–orbit coupling rest on a further run, with no atom moved and the spins started along c. All the others leave it out. With Pa to Cm we haven't tested the coupling's effect on the formation energy against measurement, and it can differ much between functionals and between programs.", "The hull is built from a list of measured and predicted phases of these elements, in the same method. Most of those were relaxed by a learned potential and then loosely by DFT, which in a few left the potential's cell as it was.", "In our tests the cohesive energies of Th to Cm missed by up to 1 eV per atom.", "A label such as Br1 counts that element's sites, in the structure's order.", "The formation energy is relative to bcc Cs, tetragonal Pa and solid Br₂.", "Our list of phases has no other structure of this formula, so none was compared.", "Few compounds of Pa have been made, so a missing competing phase is likelier than usual.", "A partly filled 5f shell has several states in r²SCAN, and a calculation can end in one that is up to 0.1 eV per atom above the lowest, with another gap and another ranking of the magnetic orders. An order of the 5f electrons can distort a crystal far more here than it really does: in our tests it strained a cubic one by 3.5%.", "The moments on protactinium are the spins alone, without the orbital moment, which opposes the spin and is usually as large or larger. The real moments on protactinium, and their order, may be quite different, or they may vanish.", "Protactinium has no stable isotope, so this crystal is radioactive.", "With spin–orbit coupling a gap in r²SCAN+rVV10 is usually too narrow, so it needn't be nearer the real one than the gap without.", "r²SCAN+rVV10 can choose the wrong magnetic order, or give one to a crystal that really has none."], "caution": "Some of these results are doubtful; see the notes after them.", "structure": {"cell": {"a": 7.511, "b": 7.525, "c": 9.131, "alpha": 69.79, "beta": 76.36, "gamma": 65.41}, "sites": [["Cs", "1a", 0, 0, 0], ["Pa", "2i", 0.2762, 0.2356, 0.4832], ["Br", "2i", 0.1387, 0.6801, 0.3826], ["Br", "2i", 0.1745, 0.2539, 0.206], ["Br", "2i", 0.3245, 0.8163, 0.6488], ["Br", "2i", 0.3468, 0.2596, 0.757]], "relaxed_in": "r²SCAN+rVV10", "before_relaxation": {"source": "a calculated one from the Alexandria database", "space_group": "C2/m", "cell": {"a": 13.769, "b": 7.891, "c": 9.307, "beta": 108.27}, "sites": [["Cs", "2a", 0, 0, 0], ["Pa", "4i", 0.2484, 0, 0.506], ["Br", "4i", 0.198, 0, 0.7691], ["Br", "4i", 0.2884, 0, 0.2348], ["Br", "8j", 0.0906, 0.2515, 0.3728]]}}, "values": {"formation_energy_eV_per_atom": -1.684, "energy_above_hull_meV_per_atom": 98, "cohesive_energy_eV_per_atom": 4.08, "band_gap_eV": 0.59, "gap_is_direct": false, "least_direct_gap_eV": 0.65, "density_g_per_cm3": 4.68, "volume_Å3_per_atom": 39.8, "magnetic_order": "ferromagnetic", "kind_of_order_is_decided_in_this_method": false, "net_moment_μB_per_formula_unit": 3.0, "formation_energy_with_spin_orbit_eV_per_atom": -1.676, "band_gap_with_spin_orbit_eV": 0.48, "dimensions_of_bonding": 3, "is_polar": false, "nearest_neighbours_Å": {"Pa–Br": 2.75, "Cs–Br": 3.59}, "neighbours": {"Cs": "8 Br at 3.59 to 3.84 Å", "Pa": "6 Br at 2.75 to 2.95 Å and 1 Pa at 3.71 Å [PaBr₆ octahedron, angles 82 to 100°]", "Br1": "2 Pa at 2.92 and 2.95 Å (98° apart) and 1 Cs at 3.59 Å", "Br2": "1 Pa at 2.75 Å and 1 Cs at 3.83 Å", "Br3": "2 Pa at 2.87 and 2.90 Å (80° apart) and 1 Cs at 3.84 Å", "Br4": "1 Pa at 2.75 Å and 1 Cs at 3.75 Å"}, "lowest_mixture_of_other_formulas": [{"formula": "Cs2PaBr6", "space_group": "Fm-3m", "share_of_atoms": 0.409, "formation_energy_eV_per_atom": -1.963, "structure_is_by_analogy": true}, {"formula": "PaBr3", "space_group": "Cmcm", "share_of_atoms": 0.364, "formation_energy_eV_per_atom": -1.637, "structure_is_by_analogy": true}, {"formula": "PaBr4", "space_group": "I4_1/a", "share_of_atoms": 0.227, "formation_energy_eV_per_atom": -1.688, "structure_is_by_analogy": true}], "energy_above_that_mixture_meV_per_atom": 98}, "notes_on_the_results": {"notes": ["DFT reaches this structure both by itself and after a learned potential has taken the relaxation's first steps. No distortion of lower symmetry was looked for, except any that an order of spins or orbitals brings, so the crystal may be unstable against one.", "Another state ties with parallel spins, which are shown by convention.", "The crystal's relaxation began in space group C2/m with 11 atoms in the primitive cell, and didn't keep that symmetry.", "Through its 6 Br, Pa shares edges with 2 Pa. That count leaves out Cs.", "The PaBr₄ in the mixture lies 4 meV per atom below a measured form, which is in space group I4_1/amd (COD 1527192).", "The magnetic order is undecided, since the lowest states are too close to rank with confidence.", "The gap depends on the order: in r²SCAN+rVV10 and on the same k-points, another state, with opposed spins and no net moment, has a gap that is 0.19 eV wider.", "The band gap is indirect, from the zone-boundary point k = (0.5, 0.5, 0) to the zone-boundary point k = (0.5, 0, 0). Both edges of the gap belong to the majority spin. The least direct gap within one spin lies at the zone-boundary point k = (0, 0.5, 0.5). r²SCAN puts the filled 5f levels of protactinium too high and the empty ones too low, so the real gap may be much wider than r²SCAN's, as it was by 1.5 to 2 eV in our tests of three dioxides. Here k is in the reciprocal axes of the conventional cell.", "Spin–orbit coupling changes the gap by at most a third, and on average narrows the direct gaps by under a third of the least one, so the bands are taken not to be inverted by it."]}, "run_times": {"relaxation_and_ground_state": ["The learned potential PET-MAD, first guess at the structure, which DFT may not use (11 atoms): 13 s on 4 vCPUs (AMD EPYC).", "r²SCAN+rVV10 single point, 2 runs (11 atoms, spin-polarised): 2.6 min (24 k-points) and 3.1 min (3×3×3 k-mesh) on 4 vCPUs (Intel Xeon).", "r²SCAN+rVV10 single point, 21 runs (spin-polarised, light settings): from 30 s (11 atoms, 72 k-points) to 3.8 min (22 atoms, 36 k-points) on 16 vCPUs (Intel Xeon), summing to 21 min.", "r²SCAN+rVV10 relaxation, 6 runs (spin-polarised): from 54 s (11 atoms, 24 k-points, 2 steps) to 5.2 min (22 atoms, 120 k-points, 2 steps) on 16 vCPUs, summing to 18 min.", "r²SCAN+rVV10 single point (11 atoms, 75 k-points, light settings): 23 s on 4 vCPUs (Intel Xeon).", "r²SCAN+rVV10 single point, 17 runs (spin-polarised): from 16 s (22 atoms, 36 k-points, light settings) to 57 s (22 atoms, 48 k-points, light settings) on 16 vCPUs (Intel Xeon), summing to 8.9 min.", "r²SCAN+rVV10 relaxation, 6 runs (spin-polarised): from 30 s (22 atoms, 24 k-points, 2 steps) to 3.6 min (44 atoms, 12 k-points, 9 steps) on 16 vCPUs, summing to 12 min.", "r²SCAN+rVV10 single point with band energies, 3 runs (11 atoms, spin-polarised): from 15 s (36 k-points, bands at 17 k-points) to 45 s (100 k-points, bands at 67 k-points) on 16 vCPUs (Intel Xeon), summing to 1.7 min.", "r²SCAN+rVV10+SOC single point with band energies, 2 runs (11 atoms, 36 k-points): 42 s (bands at 17 k-points) and 50 s (with a search for the band edges over many further k-points) on 16 vCPUs (Intel Xeon).", "Together these used 17 vCPU-hours."]}}